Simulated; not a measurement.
{"formula": "La3Cu2Si3", "space_group": "Cmcm", "property": "electric field gradients and quadrupole couplings", "method": {"name": "r²SCAN", "program": "dft", "known_error": "In our tests on 74 crystals, 83 quadrupole couplings of various elements lay typically 10% from the measured ones, and within 25% four times in five, though small ones can be far off."}, "notes": ["The gradients are for atoms at rest. Vzz is the tensor's principal value of largest size. A coupling is the size of eQVzz/h, for the isotope's tabulated quadrupole moment Q (Stone, IAEA, INDC(NDS)-0833, 2021). A site's number counts its element's sites in the structure's order."], "caution": "Some of these results are doubtful; see the notes after them.", "structure": {"cell": {"a": 4.22, "b": 11.069, "c": 15.458}, "sites": [["La", "4c", 0, 0.0613, 0.25], ["La", "8f", 0, 0.3534, 0.0952], ["Cu", "8f", 0, 0.3581, 0.6156], ["Si", "4c", 0, 0.7719, 0.25], ["Si", "8f", 0, 0.0766, 0.0539]], "relaxed_in": "r²SCAN", "starting_structure": "a calculated one from the Alexandria database"}, "values": {"sites": {"La1": {"Vzz_1e21_V_per_m2": -12.4, "asymmetry": 0.87, "isotope": "139La", "quadrupole_coupling_size_MHz": 61.7, "highest_NQR_line_MHz": 12.2}, "La2": {"Vzz_1e21_V_per_m2": -4.79, "asymmetry": 0.92, "isotope": "139La", "quadrupole_coupling_size_MHz": 23.9, "highest_NQR_line_MHz": 4.65}, "Cu": {"Vzz_1e21_V_per_m2": 7.39, "asymmetry": 0.13, "Vzz_axis": "at 90° to its shortest bond (to Si)", "isotope": "63Cu", "quadrupole_coupling_size_MHz": 39.3, "highest_NQR_line_MHz": 19.7}, "Si1": {"Vzz_1e21_V_per_m2": 1.28, "asymmetry": 0.98}, "Si2": {"Vzz_1e21_V_per_m2": 1.29, "asymmetry": 0.92}}}, "ground_state": {"method": "r²SCAN", "program": "dft", "energy_above_hull_meV_per_atom": 47, "magnetic_order": "none"}, "notes_on_the_results": {"notes": ["Among the atoms of Cu, Vzz lies along 2 different directions.", "By Löwdin's projections, Cu's d orbitals hold 9.68 electrons, and dxy + dx²−y² − (dxz + dyz)/2 − dz² is −0.03, with z along the axis of Vzz. These counts move charge from anions to cations, so they compare only between sites with like neighbours, and to about 0.03 electron. A positive imbalance makes Vzz more positive, but uneven p orbitals, which aren't counted, often outweigh it.", "At La1, La2, Si1 and Si2, a coarser mesh of k-points may change the gradient by up to a quarter, or by 0.04 × 10²¹ V/m² where it is small.", "Where the asymmetry is near 1, Vzz's sign and axis say little."]}, "run_times": {"this_property": ["r²SCAN single point with electric field gradients, 2 runs (16 atoms): 16 s (288 k-points) and 19 s (576 k-points) on 16 vCPUs (AMD EPYC).", "r²SCAN single point (16 atoms, 288 k-points): 27 s on 16 vCPUs (AMD EPYC).", "Together these used 17 vCPU-minutes."]}}